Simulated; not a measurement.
{"formula": "Hf4PtAg", "space_group": "P4/mmm", "property": "relaxed structure and formation energy", "method": {"name": "r²SCAN", "program": "dft", "known_error": "On alloys and other crystals with few anions or none in our tests, it missed measured formation enthalpies by 0.05 eV per atom and volumes by 1.5% on average. Its competing phases and elements may have used any of our builds. Put on one zero, their energies agreed within 0.13 meV per atom in nine of ten, but about one magnetic run in fifty ended in another state."}, "notes": ["A learned potential took the relaxation's first steps, and DFT finished it. No distortion of lower symmetry was looked for, except any that an order of spins or orbitals brings, so the crystal may be unstable against one.", "The values with spin–orbit coupling rest on a further run, with no atom moved. All the others leave it out.", "The hull is built from a list of measured and predicted phases of these elements, in the same method. Most of those were relaxed by a learned potential and then loosely by DFT, which in a few left the potential's cell as it was.", "In our tests the cohesive energies of 22 transition metals missed by 0.4 eV per atom on average, and a compound carries its elements' errors in proportion.", "The states at the Fermi level are averaged over about 0.1 eV.", "A label such as Hf1 counts that element's sites, in the structure's order.", "The formation energy is relative to hcp Hf, fcc Pt and fcc Ag.", "Our list of phases has no other structure of this formula, so none was compared."], "values": {"formation_energy_eV_per_atom": -0.445, "energy_above_hull_meV_per_atom": 30, "cohesive_energy_eV_per_atom": 6.11, "band_gap_eV": 0.0, "states_at_fermi_level_per_eV_per_atom": 0.54, "unenhanced_sommerfeld_coefficient_mJ_per_K2_per_mol_of_atoms": 1.27, "density_g_per_cm3": 14.14, "volume_Å3_per_atom": 19.91, "magnetic_order": "none", "formation_energy_with_spin_orbit_eV_per_atom": -0.441, "band_gap_with_spin_orbit_eV": 0.0, "states_at_fermi_level_with_spin_orbit_per_eV_per_atom": 0.54, "dimensions_of_bonding": 3, "is_polar": false, "nearest_neighbours_Å": {"Hf–Pt": 2.86, "Hf–Ag": 3.0}, "neighbours": {"Hf1": "4 Ag at 3.00 Å and 8 Hf (4 at 3.05 and 4 at 3.27 Å)", "Hf2": "4 Pt at 2.86 Å and 9 Hf (4 at 3.05, 4 at 3.27 and 1 at 3.37 Å)", "Pt": "8 Hf at 2.86 Å and 4 Pt at 3.27 Å", "Ag": "8 Hf at 3.00 Å and 4 Ag at 3.27 Å [cuboctahedron]"}, "lowest_mixture_of_other_formulas": [{"formula": "Hf2Ag", "space_group": "I4/mmm", "share_of_atoms": 0.5, "formation_energy_eV_per_atom": -0.105, "structure_is_from": "the Materials Project"}, {"formula": "Hf2Pt", "space_group": "Fd-3m", "share_of_atoms": 0.5, "formation_energy_eV_per_atom": -0.846, "structure_is_by_analogy": true}], "energy_above_that_mixture_meV_per_atom": 30}, "structure": {"cell": {"a": 3.271, "c": 11.165}, "sites": [["Hf", "2g", 0, 0, 0.3295], ["Hf", "2h", 0.5, 0.5, 0.1508], ["Pt", "1a", 0, 0, 0], ["Ag", "1d", 0.5, 0.5, 0.5]], "relaxed_in": "r²SCAN", "before_relaxation": {"source": "a calculated one, made by putting other elements into a structure from the Materials Project or the Crystallography Open Database and relaxing it with the learned potential PET-OMat", "space_group": "P4/mmm", "cell": {"a": 3.262, "c": 11.376}, "sites": [["Hf", "2g", 0, 0, 0.3288], ["Hf", "2h", 0.5, 0.5, 0.1503], ["Pt", "1a", 0, 0, 0], ["Ag", "1d", 0.5, 0.5, 0.5]]}}, "notes_on_the_results": {"notes": ["No lower state came from starting with parallel spins."]}, "run_times": {"relaxation_and_ground_state": ["r²SCAN single point, 5 runs (6 atoms): from 8 s (72 k-points, spin-polarised) to 18 s (726 k-points) on 4 vCPUs (AMD EPYC), summing to 64 s.", "r²SCAN relaxation (6 atoms, 324 k-points, 5 steps): 17 s on 4 vCPUs (AMD EPYC).", "r²SCAN relaxation (6 atoms, 726 k-points, 5 steps): 11 s on 16 vCPUs (AMD EPYC).", "r²SCAN single point with band energies (6 atoms, 392 k-points, bands at 168 k-points): 18 s on 4 vCPUs (AMD EPYC).", "r²SCAN single point with density of states (6 atoms, 243 k-points, 1,944-point k-mesh for the density of states): 13 s on 4 vCPUs (AMD EPYC).", "r²SCAN+SOC single point with density of states (6 atoms, 243 k-points, 1,944-point k-mesh for the density of states): 24 s on 16 vCPUs (AMD EPYC).", "Together these used 17 vCPU-minutes."]}}